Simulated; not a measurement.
{"formula": "Y11Sn10", "space_group": "I4/mmm", "property": "surface energy and work function", "of": {"face": "(1 1 0)", "termination": "half a plane of Sn, with 2 Sn at 0.72 Å and YSn2 at 1.20 Å beneath it as cut"}, "method": {"name": "r²SCAN on a slab", "program": "dft", "known_error": "In our r²SCAN tests, work functions were 0.2 eV too low on average and up to 0.7 (37 faces of 16 crystals), and five elements' mean surface energies within 21% of measurement; compounds' are untested."}, "notes": ["The surface stress is rough: in our test on one face of a metal, it went from 0.8 to 1.9 N/m with the mesh and the thickness.", "The cut leaves half of one plane on each side, and a face that ends in a whole plane can have very different values.", "The cut breaks 21.3 Y–Sn (3.07 to 3.61 Å), 5.7 Y–Y (3.81 Å) and 2.8 Sn–Sn (2.89 to 3.36 Å) bonds per nm², for the two new faces together.", "The slab is bare and stoichiometric. A learned potential (PET-OMat) chose its cut and starting positions, from which r²SCAN relaxed it. A reconstruction may have been missed, and no other thickness was tried.", "The values leave out spin–orbit coupling."], "caution": "Some of these results are doubtful; see the notes after them.", "values": {"surface_energy_J_per_m2": 1.0, "work_function_eV": 4.29, "tensile_surface_stress_averaged_over_directions_N_per_m": 1.4, "outer_atoms_move_out_from_slab_middle_A": {"Sn": 0.01}}, "structure": {"cell": {"a": 11.625, "c": 17.149}, "sites": [["Y", "4e", 0, 0, 0.3366], ["Y", "8h", 0.175, 0.175, 0], ["Y", "16n", 0, 0.2517, 0.1891], ["Y", "16n", 0, 0.3296, 0.3986], ["Sn", "4d", 0, 0.5, 0.25], ["Sn", "4e", 0, 0, 0.1148], ["Sn", "8h", 0.3721, 0.3721, 0], ["Sn", "8i", 0.3554, 0, 0], ["Sn", "16m", 0.2062, 0.2062, 0.3231]], "relaxed_in": "r²SCAN", "starting_structure": "a calculated one from the Materials Project", "slab": {"atoms": 84, "thickness_A": 16.4, "surface_cell": {"a": 11.88, "b": 11.88, "gamma": 92.4}}}, "ground_state": {"method": "r²SCAN", "program": "dft", "energy_above_hull_meV_per_atom": 5, "magnetic_order": "none"}, "notes_on_the_results": {"notes": ["Relaxing moves Sn atoms by up to 1.0 Å, so the values are of a face that has rearranged, and may no longer end as it was cut.", "Another cut of this face gives 1.02 J/m², as the mean of its two sides."]}, "run_times": {"this_property": ["The learned potential PET-OMat, first guess at the structure, which DFT may not use (42 atoms): 8 s on 4 vCPUs (AMD EPYC).", "The learned potential PET-OMat, screening and relaxations of candidate slabs, 4 runs: from 46 s (at most 112 atoms, 1 face) to 4.7 min (at most 160 atoms, 6 faces) on 16 vCPUs, summing to 9.6 min.", "r²SCAN relaxation in a fixed cell, 6 runs (84 atoms, 16 k-points, cell with vacuum): from 2.1 min (6 steps) to 4.5 min (9 steps) on 16 vCPUs (AMD EPYC), summing to 21 min.", "r²SCAN single point, 9 runs: from 96 s to 3.6 min (both of those: 84 atoms, 25 k-points, cell with vacuum) on 16 vCPUs, summing to 22 min.", "Together these used 14 vCPU-hours.", "These runs were for 6 cuts of its faces together."]}}